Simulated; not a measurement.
{"formula": "CoGeF6", "space_group": "R-3", "property": "magnetic ordering temperature, exchange couplings and magnons", "method": {"name": "r²SCAN+U (U = 2.3 eV on Co) fit to collinear orders' energies, with a classical Monte Carlo", "program": "The DFT code and UppASD 6.0.2", "known_error": "On oxides and fluorides with a U it was mostly too low, and came within a quarter of the measured ordering temperature for 7 of 9 in our first test but only 1 of 11 in a second, where it gave 0.1 to 2 times the measured one, and it was far too high for a ferromagnetic iodide."}, "notes": ["The couplings are from the energies of collinear orders, with the relaxed crystal held. 20 runs were made, in cells of up to 32 atoms. The k-meshes have 24 to 60 points.", "The magnons are from linear spin-wave theory without anisotropy.", "The Curie–Weiss temperature is much rougher than an ordering temperature, and can have the wrong sign where couplings compete.", "A coupling's neighbours are the number of such pairs that an atom of its first site has, on average.", "With the same couplings, quantum spins S would have mean-field and Curie–Weiss temperatures (S + 1)/S times as large as these classical ones.", "With a U the couplings and magnons may still be too strong. Classical spins order too low, which can hide that in the temperature.", "The remaining notes are on the crystal's structure and ground state.", "In our tests on five chlorides and bromides, the gap in r²SCAN with a U was up to 1.5 eV too narrow. We have tested no fluoride, whose gap may be several eV too narrow.", "r²SCAN+U can choose the wrong magnetic order, or give one to a crystal that really has none."], "values": {"neel_temperature_K": 1.8, "mean_field_temperature_K": 3.0, "curie_weiss_temperature_K": -4.6, "model_keeps_the_order": true, "magnon_bandwidth_meV": 0.65, "fastest_magnon_speed_km_per_s": 0.44, "slowest_magnon_speed_km_per_s": 0.11, "mean_spins_with_what_they_induce_μB": {"Co": 3.0}, "chief_couplings": [{"pair": "Co–Co", "distance_Å": 4.99, "neighbours": 6, "spins": "parallel", "J_meV": -0.03}, {"pair": "Co–Co", "distance_Å": 5.27, "neighbours": 6, "spins": "opposed", "J_meV": -0.17}, {"pair": "Co–Co", "distance_Å": 7.25, "neighbours": 6, "spins": "opposed", "J_meV": 0.01}, {"pair": "Co–Co", "distance_Å": 9.27, "neighbours": 6, "spins": "parallel", "J_meV": 0.0}]}, "structure": {"cell": {"a": 4.989, "c": 13.224}, "sites": [["Co", "3a", 0, 0, 0], ["Ge", "3b", 0, 0, 0.5], ["F", "18f", 0.0256, 0.386, 0.2452]], "relaxed_in": "r²SCAN+U (U = 2.3 eV on Co)", "starting_structure": "a calculated one, made by putting other elements into a structure from the Materials Project or the Crystallography Open Database and relaxing it with the learned potential PET-OMat"}, "ground_state": {"method": "r²SCAN+U", "program": "dft", "energy_above_hull_meV_per_atom": 0, "magnetic_order": "antiferromagnetic"}, "notes_on_the_results": {"notes": ["They are fitted to E = −Σ J e·e over pairs of unit vectors, so a positive J favours parallel spins. There are 7 couplings, out to 9.3 Å, which take in those of longer bonds. Of the couplings, 3 are too small to tell from none, and taken as none. The fit misses the energies by 0.00 meV per spin, where those energies span 0.98 meV per spin.", "All of one atom's couplings add up to: Co +0.79 meV. In such a sum each counts as positive where it favours this order. In the model, parallel spins lie 0.98 meV per spin above this order, with the structure held.", "In the model this order is stable against every small turn, so no spiral, canting or other order lies lower."]}, "run_times": {"this_property": ["r²SCAN+U single point, 4 runs (spin-polarised): from 6 s (16 atoms, 49 k-points) to 15 s (32 atoms, 25 k-points) on 4 vCPUs (AMD EPYC), summing to 41 s.", "r²SCAN+U single point, 16 runs (spin-polarised): from 7 s (16 atoms, 60 k-points) to 18 s (32 atoms, 32 k-points) on 16 vCPUs (AMD EPYC), summing to 3.1 min.", "UppASD, classical Heisenberg Monte Carlo temperature scan with the model's ground state and spin waves (2 spins and 24 couplings per cell, supercells of some thousands of spins): 20 s on 16 vCPUs (AMD EPYC).", "Together these used 57 vCPU-minutes."]}}